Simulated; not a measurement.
{"formula": "ZrF4", "space_group": "P2_1/c", "property": "point defect", "of": {"defect": "F vacancy", "site": ["F", "4e", 0.1414, 0.6578, 0.5213]}, "method": {"name": "r²SCAN supercell at one k-point, searched from several starting structures in PBEsol, corrected for its size, and set against HSE06's band edges", "program": "VASP 6.6.1, with our DFT code for the band edges and the permittivity, our DFT code for the search for higher spins, and pydefect 0.10.1 for the correction", "known_error": "Seven anion vacancies' levels were 0.6 eV from measured ones on average; formation energies were 0.5 eV off for Schottky and Frenkel pairs, nearly all in halides, and a like calculation of neutral oxygen vacancies was 0.8 eV off."}, "notes": ["The remaining notes are on the crystal's structure and ground state.", "The measured crystal that matches it was made under high pressure, and may be only metastable at normal pressure.", "The gap of a halide in r²SCAN is typically 25 to 35% too narrow, by our tests."], "caution": "Some of these results are doubtful; see the notes after them.", "structure": {"cell": {"a": 5.589, "b": 5.602, "c": 7.98, "beta": 105.91}, "sites": [["Zr", "4e", 0.2117, 0.1666, 0.1698], ["F", "4e", 0.0053, 0.0399, 0.7086], ["F", "4e", 0.1414, 0.6578, 0.5213], ["F", "4e", 0.3131, 0.2405, 0.4522], ["F", "4e", 0.4827, 0.0423, 0.7348]], "relaxed_in": "r²SCAN", "starting_structure": "a measured one from the Crystallography Open Database"}, "values": {"host_band_gap_eV": 7.84, "stable_charges": null, "transition_levels": [{"charges": "+1/0", "above_valence_band_eV": 6.98, "below_conduction_band_eV": 0.87}], "formation_energy_with_fermi_level_at_valence_band_top_eV": {"+1": -6.32, "0": 0.66}, "formation_energy_with_fermi_level_in_mid_gap_eV": -2.39, "growth_for_these_energies": {"favours_the_defect": "most", "chemical_potentials_from_elements_at_0_K_eV": {"F": -5.06}, "in_equilibrium_with": ["elemental Zr"]}, "opposite_growth": {"chemical_potentials_from_elements_at_0_K_eV": {"F": -1.09}, "in_equilibrium_with": ["F₂ gas at 1000 K and 1 bar"], "adds_to_formation_energy_eV": 3.97}, "unpaired_electrons": {"+1": 0, "0": 1}, "capture_of_a_carrier": {"charge_before": 0, "captures": "hole", "zero_phonon_line_eV": 6.98, "relaxation_energy_eV": null, "mean_phonon_energy_meV": null, "huang_rhys_factor": null, "classical_barrier_to_nonradiative_capture_eV": null, "emission_peak_if_radiative_eV": null, "emission_width_at_300_K_eV": null}}, "ground_state": {"method": "r²SCAN", "program": "our DFT code", "energy_above_hull_meV_per_atom": 0, "magnetic_order": "none"}, "notes_on_the_results": {"notes": ["Charges from +1 to −1 were calculated, in a supercell of 80 atoms whose images lie 10.1 Å apart. There, at one mean-value k-point, away from Γ, VASP relaxed seven defect structures with PBEsol, and then, with r²SCAN, the best at each charge that the defect held. A relaxation stops, often at its first step in the second functional, once it is predicted to gain under 4 meV more in the first or 8 meV in the second, and that gain is counted. One that runs out of steps may have up to 50 meV left. The size correction (after Kumagai and Oba) uses a static permittivity of 8.7 to 12.4 by axis. Of three sites it is on the one that is lowest at a charge of +1, by 0.77 and 0.87 eV in PBEsol. Its other charges were started only there, and on another site its levels may differ. Of the four sites that F has, only three were calculated.", "Aligned by the mean electrostatic potential, HSE06's valence-band top lies 1.06 eV below r²SCAN's, and its conduction-band bottom 0.49 eV above r²SCAN's, whose gap is 6.29 eV with the supercell's settings. Unless it is said below, a deep level stays put while those edges move, so its depth changes by that edge's shift.", "At a charge of +1, its 2 nearest Zr (at first 2.14 Å away) move about 0.2 Å outwards, and its 4 nearest F (at first 2.33 to 2.59 Å away) move by 0.1 to 0.5 Å inwards. At a charge of 0, with one unpaired electron and 84% of the atoms' spin on two Zr, its 2 nearest Zr (at first 2.14 Å away) move about 0.1 Å outwards, and its 4 nearest F (at first 2.33 to 2.59 Å away) move about 0.15 Å inwards.", "Where a closed shell's last filled and first empty orbitals lay close in energy and were at least partly localised, our DFT code relaxed it in r²SCAN both without spin and as a triplet. For the charge of −1, where they lay 0.17 eV apart, the triplet puts an electron into the conduction band, and so isn't counted as a state of the defect; its total energy is 0.11 eV lower than the closed shell's. With the true, wider gap the defect might hold such a triplet, so the spin at −1 is unsure in r²SCAN. No state with opposed spins and no net moment was sought.", "For the charge of −1 the higher spin is passed over only for how its spread carriers are counted. With the true, wider gap the defect might hold them otherwise than in r²SCAN, and that spin might then be the lower. So the energy at a charge of −1 turns on that, and isn't settled. That leaves the list of stable charges unsettled.", "At a charge of 0 the defect can capture a hole from the valence-band top, which frees 6.98 eV. The energy that the atoms then give to phonons is too sensitive to the small forces that were left on the initial structure, so it isn't given, and nor is what follows from it. Any error in HSE06's gap passes into these energies. The hole is taken from its band's edge, though by this method it first traps itself in this crystal, by 2.01 eV, which would lower the zero-phonon line by as much.", "This method gives each carrier all of its band edge's move from r²SCAN to HSE06, or none of it, though a carrier may really take a part. Carriers in a wide orbital are given all of it, which raises the calculated state by 1.0 eV at a charge of −1, and may be too much. So the energy at a charge of −1 turns on that, and isn't settled.", "These numbers aren't settled, and are only for information. The charges that came out stable are +1 and 0. With the Fermi level at the valence-band top, the formation energy came out at 9.28 eV at a charge of −1.", "F₂ is taken as no richer than at 1000 K and 1 bar, and all else is at 0 K. With the Fermi level less than 6.32 eV above the valence-band top its energy is below zero, so it would form until it had pushed the Fermi level back.", "HSE06 often makes so wide a gap too narrow, by a few tenths of an eV or, in the widest, by over 2 eV, so levels may lie further from one edge or both than is given, and one just inside the true gap may be missed. The edges' error also passes into the formation energies of charged states, and of those with a shallow or localised carrier."]}, "run_times": {"this_property": ["Our DFT code, r²SCAN single point (20 atoms, 40 k-points): 8 s on 4 vCPUs (AMD EPYC).", "Our DFT code, HSE06 single point with band energies (20 atoms, 24 k-points, bands at 4 k-points): 82 s on 16 vCPUs (AMD EPYC).", "Our DFT code, r²SCAN single point with band energies (20 atoms, 90 k-points, bands at 4 k-points): 16 s on 4 vCPUs (AMD EPYC).", "Our DFT code, r²SCAN DFPT Γ-point phonons, permittivity and Born charges with their ground state (20 atoms, 40 k-points, further k-points of its own for the field's response): 41 s on 16 vCPUs (AMD EPYC).", "pydefect, finite-size charge corrections, 10 runs: 2 to 4 s each on 4 vCPUs, summing to 25 s.", "Our DFT code, r²SCAN relaxation of a supercell's atoms, to compare its spins, 2 runs (79 atoms, 1 k-point, 8 steps): 7.2 min and 14 min (spin-polarised) on 4 vCPUs (Intel Xeon).", "Its runs, timed or not, include those on the perfect crystal, and any on an element, but not those behind its hull of competing phases."]}}